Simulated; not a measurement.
{"formula": "ScZnSi", "space_group": "Pnma", "property": "orbital make-up of the electronic states", "method": {"name": "r²SCAN, with Löwdin's projections of the states", "program": "our DFT code", "known_error": "In our tests on 61 crystals, our DFT code and VASP agreed within 0.05 eV on a centre and 1 point on a share nine times in ten, but another choice of orbitals often changes a share by 10 to 60% of itself, and typically moves a centre by 0.1 eV, or by 0.3 for an early metal's d and 0.7 for a metal's p."}, "notes": ["Our DFT code projects the states on free atoms' orbitals, made orthogonal by Löwdin's method, and our own script averages over energy, so counts and shares are approximate.", "A shell's centre is the mean energy of the middle 80% of its filled states, over all its element's atoms, and its marks are the means around their 10% and 90% points. Its count includes its share of the bonds, so a formally empty shell has one too.", "In our tests against measurement (in arXiv:1505.05245 and arXiv:2007.11150), r²SCAN put the d states of Zn and Cd 1.6 to 3.2 eV too high.", "Energies are from the Fermi level, and states are counted down to −17 eV. A shell may have gaps between its marks, so its centre is a mean and needn't be a level. Weight in a distant band can pull a mark far out, and the centre too.", "Densities of states are of both spins, and are converged to about 5%, except beside narrow peaks and in dips. Those at the Fermi level are averaged over about 0.1 eV, so beside a steep edge they take in its tail.", "The rest of the states lies in shells that aren't named, such as most elements' outer s, or in no orbital, as between the atoms. Most metals' empty p shells aren't projected on, so their neighbours' counts and shares take in part of that weight.", "The d shell of Sc is wide enough to take in part of the neighbours' states, so its weight in the filled states and at the Fermi level can be too high."], "values": {"filled_shells": {"Sc 3d": {"electrons_per_atom": 2.1, "centre_eV": -2.08, "lower_mark_eV": -6.7, "upper_mark_eV": -0.2}, "Zn 3d": {"electrons_per_atom": 9.9, "centre_eV": -8.02, "lower_mark_eV": -8.4, "upper_mark_eV": -7.6}, "Si 3p": {"electrons_per_atom": 3.7, "centre_eV": -3.35, "lower_mark_eV": -6.8, "upper_mark_eV": -1.4}}, "states_at_the_fermi_level_per_eV_per_atom": 0.56, "mean_states_per_eV_per_atom_in_ranges_from_the_fermi_level": {"−1.5 to 0 eV": 0.36, "−0.3 to 0 eV": 0.46, "0 to 0.3 eV": 0.5, "0 to 1.5 eV": 0.45}, "shares_at_the_fermi_level_percent": {"Sc 3d": 73, "Si 3p": 7, "Zn 3d": 1, "the rest": 19}, "states_at_the_fermi_level_per_eV_per_atom_of_its_element": {"Sc 3d": 1.22, "Zn 3d": 0.016, "Si 3p": 0.12}}, "structure": {"cell": {"a": 6.545, "b": 3.971, "c": 7.614}, "sites": [["Sc", "4c", 0.0124, 0.25, 0.189], ["Zn", "4c", 0.1689, 0.25, 0.5781], ["Si", "4c", 0.2735, 0.25, 0.8978]], "relaxed_in": "r²SCAN", "starting_structure": "a calculated one from the Alexandria database"}, "ground_state": {"method": "r²SCAN", "program": "our DFT code", "energy_above_hull_meV_per_atom": 12, "magnetic_order": "none"}, "notes_on_the_results": {"notes": ["Within 1.5 eV of the Fermi level the density of states, per eV and atom and averaged over about 0.1 eV, is highest (0.70) at the upper end of that range. Within 1.5 eV of the Fermi level it is lowest (0.27) at −0.85 eV."]}, "run_times": {"this_property": ["Our DFT code, r²SCAN single point with density of states (12 atoms, 270 k-points, 1,530-point k-mesh for the density of states): 24 s on 16 vCPUs (AMD EPYC)."]}}